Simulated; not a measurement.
{"material": "amorphous B₀.₇La₀.₃O₁.₅ on monolayer WSe₂", "family": "amorphous insulators on monolayer channels", "design": {"channel": "WSe2", "host": "B", "guest": "La", "share": 0.3, "nitrogen": 0}, "what": "one periodic stack of amorphous B₀.₇La₀.₃O₁.₅ and monolayer WSe₂, with two interfaces", "formula": "La16W12B38H8O85Se24", "method": "A stack is periodic, with one perfect trigonal prismatic sheet of 12 formula units between the two faces of a film of the insulator. The film was melted and quenched alone by the learned potential PET-MAD, with every mass set to 25 u, and four hydrogens on each face, which extra anions balance (two H₂O in an oxide). Restraints kept it within 21 Å, the anions apart, and each hydrogen on an anion near its face. That potential, with D3's dispersion, laid the sheet on the film and set the stack's height. Then r²SCAN+rVV10 relaxed its atoms for up to about eight steps at Γ, and r²SCAN at one other k-point lined up the sheet and the film's middle by the potentials at their atoms. The insulator's edges are medians over 6 cells of the glass alone, which PET-MAD quenched and r²SCAN relaxed. They are from PBE0 with 1/ε∞ of exact exchange, in one snapshot of PET-MAD's zero-point and 300 K vibrations. The sheet is cut from the 2H crystal, as r²SCAN+rVV10 relaxes that. Its edges are the free sheet's in HSE06, each moved as spin–orbit coupling moves r²SCAN's. The code is our DFT code, but for the crystal, the spin–orbit shifts and the glass's ε∞, which are VASP's.", "check_against_measurements": {"summary": "This method failed its check, against 20 barriers for holes by photoemission on MoS₂ and WS₂ of one or more layers. A change of insulator was 1.31 eV off (root mean square), where 0.5 was allowed and predicting no change gives 1.28. The values were 1.0 eV off, and the worst, one each of TiO₂ and ZnO, 2.5 eV. Three changes of channel on silica were 0.95 eV off, against 0.57. Six conduction edges by internal photoemission were from 0.4 eV too low to 1.4 eV too high. These figures are from before hydrogen was tethered to the anions in the melt. The channel's gap, which the barrier for electrons subtracts, is unchecked, as are the density, the permittivity and the bonds.", "properties": {}}, "caveats": ["The barriers rest on the dipoles of the film's faces, which the potential and the assumed amount of hydrogen set, and the standard errors leave that out. The potential feels no long-range field, and nothing keeps a film unpolarised. So a stack's barriers are for the film's middle, between faces whose own can differ by 2 eV. An insulator that is grown on a sheet may meet it quite differently, and its screening of the sheet's gap isn't included.", "A stack has a gap if r²SCAN gives it over 0.3 eV at its one k-point. The others are averaged in, and the mean is unsound if they are the majority.", "By our own rule, a cell is partly crystallised if its cations' strongest Bragg peak is over half a perfect crystal's. Glassy ones have 0.15 to 0.4 of it, and some lie between.", "The hybrid's gaps of these glasses can miss those of real films by about 2 eV either way. Silica's is 9.9 eV against a measured 8.9 (Afanas'ev and Stesmans, 2000).", "The quick quench leaves defects in some films, such as molecules of water, or silicon with under four anions."], "this_stack": {"electron_barrier_ev": 2.517, "hole_barrier_ev": 3.315, "r2scan_gap_at_one_k_point_ev": 2.259}, "mean_of_all_stacks": {"electron_barrier_ev": 2.69, "hole_barrier_ev": 3.142, "percent_with_a_gap": 100.0}, "partly_crystallised": false, "strongest_bragg_peak_of_the_cations": 0.134, "closest_pair_across_without_hydrogen": {"atoms": "Se–B", "angstrom": 3.1}, "hydrogens_on_no_anion": 0, "oxygens_with_two_or_more_hydrogens": 2, "quench_ps": 15.6, "structure_from_learned_potential": {"lattice_angstrom": [[11.424, 0.0, 0.0], [-5.712, 9.894, 0.0], [0.0, 0.0, 25.087]], "sites_fractional": [["W", 0.1527, 0.6583, 0.0533], ["Se", 0.8195, 0.3244, 0.9877], ["Se", 0.8198, 0.3255, 0.1201], ["W", 0.3199, 0.9921, 0.0534], ["Se", 0.9867, 0.6587, 0.9868], ["Se", 0.9864, 0.6587, 0.1198], ["W", 0.154, 0.1593, 0.0538], ["Se", 0.8203, 0.826, 0.9877], ["Se", 0.8203, 0.825, 0.1207], ["W", 0.3191, 0.4913, 0.0535], ["Se", 0.9863, 0.1581, 0.988], ["Se", 0.9871, 0.159, 0.1204], ["W", 0.486, 0.8247, 0.0541], ["Se", 0.1525, 0.4912, 0.9871], ["Se", 0.1534, 0.4925, 0.1198], ["W", 0.486, 0.325, 0.0535], ["Se", 0.1534, 0.9922, 0.9873], ["Se", 0.1534, 0.9927, 0.1196], ["W", 0.6536, 0.6585, 0.0538], ["Se", 0.3198, 0.325, 0.987], ["Se", 0.32, 0.3259, 0.1201], ["W", 0.8197, 0.9915, 0.0545], ["Se", 0.4867, 0.6585, 0.9879], ["Se", 0.4858, 0.6573, 0.1198], ["W", 0.6526, 0.1581, 0.054], ["Se", 0.3204, 0.8254, 0.9872], ["Se", 0.3189, 0.8247, 0.1195], ["W", 0.8201, 0.4923, 0.0536], ["Se", 0.4869, 0.1586, 0.9874], ["Se", 0.4861, 0.1585, 0.1198], ["W", 0.9867, 0.8251, 0.0536], ["Se", 0.6536, 0.492, 0.9873], ["Se", 0.6528, 0.4914, 0.1196], ["W", 0.9868, 0.3257, 0.0539], ["Se", 0.6528, 0.991, 0.9886], ["Se", 0.6524, 0.9913, 0.1206], ["B", 0.1413, 0.0902, 0.3912], ["O", 0.3229, 0.9048, 0.7221], ["B", 0.9122, 0.8083, 0.7093], ["O", 0.6178, 0.2276, 0.5924], ["O", 0.669, 0.5136, 0.2509], ["B", 0.2785, 0.9215, 0.2445], ["O", 0.1624, 0.3068, 0.4848], ["O", 0.4168, 0.5788, 0.3533], ["B", 0.0484, 0.6154, 0.7909], ["B", 0.9919, 0.4451, 0.3283], ["La", 0.3571, 0.2758, 0.4815], ["B", 0.7054, 0.1344, 0.4719], ["B", 0.7374, 0.9605, 0.6246], ["O", 0.8362, 0.7308, 0.6672], ["La", 0.9893, 0.2536, 0.4219], ["O", 0.1807, 0.7022, 0.677], ["O", 0.802, 0.1569, 0.3051], ["La", 0.6127, 0.63, 0.7052], ["B", 0.8774, 0.8496, 0.8067], ["O", 0.1513, 0.7329, 0.4136], ["B", 0.7685, 0.0178, 0.322], ["O", 0.7929, 0.3654, 0.6787], ["O", 0.3098, 0.3298, 0.6109], ["O", 0.1433, 0.8856, 0.2412], ["O", 0.2968, 0.7077, 0.3458], ["B", 0.0359, 0.0153, 0.4806], ["O", 0.7821, 0.2134, 0.7675], ["O", 0.5547, 0.4715, 0.7844], ["O", 0.3733, 0.0554, 0.2453], ["O", 0.0572, 0.4846, 0.6393], ["O", 0.6558, 0.0162, 0.7139], ["O", 0.8698, 0.9822, 0.6293], ["O", 0.7549, 0.6173, 0.538], ["O", 0.6423, 0.8502, 0.6556], ["O", 0.3479, 0.4589, 0.7529], ["La", 0.9547, 0.732, 0.3752], ["O", 0.4924, 0.1661, 0.7985], ["O", 0.9203, 0.0045, 0.4542], ["La", 0.6569, 0.698, 0.3059], ["O", 0.8889, 0.7673, 0.2953], ["B", 0.6661, 0.5054, 0.4172], ["B", 0.4657, 0.9581, 0.4686], ["B", 0.4086, 0.6372, 0.5828], ["La", 0.0256, 0.8576, 0.6026], ["O", 0.7108, 0.1109, 0.4176], ["O", 0.0936, 0.9831, 0.3581], ["B", 0.533, 0.4292, 0.2443], ["O", 0.0633, 0.4338, 0.5159], ["O", 0.1094, 0.2667, 0.7528], ["O", 0.547, 0.4278, 0.4399], ["O", 0.5441, 0.189, 0.3448], ["O", 0.3549, 0.5166, 0.5501], ["O", 0.5692, 0.3988, 0.559], ["La", 0.0081, 0.9932, 0.2722], ["B", 0.7012, 0.0794, 0.7625], ["O", 0.5899, 0.1066, 0.8706], ["La", 0.2053, 0.9889, 0.7805], ["O", 0.3557, 0.8923, 0.4987], ["O", 0.1116, 0.7512, 0.7982], ["O", 0.6332, 0.9503, 0.3471], ["B", 0.1204, 0.3569, 0.5247], ["O", 0.5803, 0.0592, 0.4957], ["O", 0.2685, 0.5915, 0.2456], ["B", 0.8583, 0.9453, 0.4041], ["O", 0.1004, 0.1426, 0.6376], ["B", 0.1698, 0.2543, 0.6071], ["O", 0.0177, 0.219, 0.2639], ["O", 0.4951, 0.2898, 0.2438], ["O", 0.2553, 0.1808, 0.2612], ["O", 0.794, 0.814, 0.3948], ["O", 0.7993, 0.1161, 0.8828], ["B", 0.3727, 0.4609, 0.5964], ["O", 0.0024, 0.9426, 0.8182], ["B", 0.1035, 0.6185, 0.6346], ["O", 0.7788, 0.4878, 0.6053], ["O", 0.0904, 0.6431, 0.2444], ["La", 0.2474, 0.3914, 0.2933], ["B", 0.2403, 0.7023, 0.395], ["B", 0.8427, 0.6409, 0.495], ["O", 0.0442, 0.9988, 0.5322], ["La", 0.1629, 0.6733, 0.506], ["O", 0.9144, 0.527, 0.7787], ["B", 0.2519, 0.8445, 0.6772], ["B", 0.3523, 0.6368, 0.3729], ["B", 0.6011, 0.8803, 0.7039], ["O", 0.7897, 0.5759, 0.4469], ["O", 0.931, 0.5108, 0.3471], ["O", 0.1333, 0.5579, 0.7902], ["O", 0.4841, 0.9279, 0.4172], ["B", 0.4225, 0.4061, 0.779], ["O", 0.4055, 0.1316, 0.4281], ["B", 0.9204, 0.2428, 0.2797], ["O", 0.7032, 0.0348, 0.5956], ["O", 0.0456, 0.8943, 0.7048], ["B", 0.4788, 0.0741, 0.8353], ["O", 0.4497, 0.5779, 0.6265], ["O", 0.396, 0.7421, 0.5777], ["La", 0.86, 0.2974, 0.5908], ["O", 0.4914, 0.7159, 0.8551], ["O", 0.6342, 0.4396, 0.6824], ["B", 0.6834, 0.0748, 0.8544], ["O", 0.2572, 0.9169, 0.6325], ["O", 0.8321, 0.7907, 0.7556], ["B", 0.4739, 0.1614, 0.3862], ["O", 0.6582, 0.9985, 0.8076], ["O", 0.5279, 0.7571, 0.2422], ["O", 0.4094, 0.166, 0.5512], ["O", 0.7702, 0.7967, 0.8432], ["O", 0.9758, 0.7225, 0.4992], ["La", 0.4646, 0.9881, 0.5858], ["La", 0.3385, 0.7601, 0.7902], ["B", 0.2362, 0.3238, 0.7631], ["O", 0.8182, 0.2235, 0.4958], ["O", 0.9397, 0.3783, 0.2773], ["B", 0.7317, 0.4281, 0.6561], ["O", 0.101, 0.2976, 0.5758], ["La", 0.998, 0.3826, 0.7274], ["B", 0.5315, 0.261, 0.5694], ["O", 0.9313, 0.2017, 0.6602], ["O", 0.1743, 0.2191, 0.379], ["O", 0.8735, 0.0449, 0.3677], ["O", 0.2983, 0.6365, 0.4254], ["O", 0.5224, 0.7751, 0.735], ["B", 0.2277, 0.682, 0.2467], ["O", 0.1485, 0.0617, 0.4471], ["La", 0.7191, 0.3787, 0.3014], ["B", 0.6996, 0.5019, 0.5676], ["B", 0.608, 0.9958, 0.392], ["O", 0.3143, 0.8239, 0.2463], ["O", 0.0784, 0.4163, 0.354], ["O", 0.0757, 0.6735, 0.5912], ["O", 0.4473, 0.4757, 0.248], ["O", 0.7799, 0.9377, 0.283], ["La", 0.6854, 0.3597, 0.7677], ["O", 0.3643, 0.9515, 0.8385], ["B", 0.3657, 0.1737, 0.2502], ["B", 0.965, 0.1114, 0.6445], ["O", 0.3147, 0.2725, 0.7885], ["O", 0.6906, 0.5241, 0.3633], ["H", 0.0348, 0.5462, 0.2411], ["H", 0.0858, 0.7863, 0.2417], ["H", 0.5327, 0.842, 0.2501], ["H", 0.4286, 0.689, 0.2411], ["H", 0.8047, 0.8263, 0.8787], ["H", 0.5855, 0.7464, 0.8455], ["H", 0.86, 0.0928, 0.8654], ["H", 0.484, 0.6931, 0.8926]]}, "structure_after_r2scan": {"lattice_angstrom": [[11.424, 0.0, 0.0], [-5.712, 9.894, 0.0], [0.0, 0.0, 25.087]], "sites_fractional": [["W", 0.0904, 0.6206, 0.0568], ["Se", 0.7576, 0.2872, 0.9906], ["Se", 0.7571, 0.2876, 0.1241], ["W", 0.257, 0.9546, 0.0571], ["Se", 0.9241, 0.6213, 0.9904], ["Se", 0.9245, 0.6207, 0.1239], ["W", 0.0911, 0.1212, 0.058], ["Se", 0.759, 0.7891, 0.9905], ["Se", 0.7571, 0.7868, 0.1237], ["W", 0.2571, 0.4541, 0.0568], ["Se", 0.9255, 0.1211, 0.9914], ["Se", 0.9235, 0.1208, 0.1244], ["W", 0.4245, 0.7879, 0.0567], ["Se", 0.0899, 0.4535, 0.9903], ["Se", 0.0913, 0.4546, 0.1237], ["W", 0.4237, 0.2876, 0.0568], ["Se", 0.0908, 0.9552, 0.9908], ["Se", 0.0905, 0.9544, 0.1248], ["W", 0.5913, 0.6211, 0.0564], ["Se", 0.2564, 0.2866, 0.9905], ["Se", 0.2586, 0.2893, 0.1242], ["W", 0.7573, 0.9545, 0.0574], ["Se", 0.4239, 0.6209, 0.9901], ["Se", 0.4247, 0.6208, 0.1228], ["W", 0.5905, 0.1208, 0.0571], ["Se", 0.2573, 0.788, 0.9901], ["Se", 0.2575, 0.7872, 0.1227], ["W", 0.7579, 0.4543, 0.0571], ["Se", 0.4237, 0.1206, 0.9903], ["Se", 0.4237, 0.1213, 0.1234], ["W", 0.9248, 0.7879, 0.0574], ["Se", 0.5911, 0.4537, 0.9901], ["Se", 0.5906, 0.4546, 0.1228], ["W", 0.924, 0.2875, 0.0574], ["Se", 0.5911, 0.9546, 0.9906], ["Se", 0.59, 0.9539, 0.124], ["B", 0.1693, 0.0801, 0.3947], ["O", 0.3206, 0.938, 0.7212], ["B", 0.9076, 0.8351, 0.709], ["O", 0.6378, 0.2696, 0.5794], ["O", 0.7124, 0.505, 0.2469], ["B", 0.3216, 0.9146, 0.2482], ["O", 0.1793, 0.3297, 0.4838], ["O", 0.4429, 0.5435, 0.3626], ["B", 0.0315, 0.6306, 0.7882], ["B", 0.0369, 0.4395, 0.3268], ["La", 0.3738, 0.303, 0.4614], ["B", 0.7306, 0.1468, 0.4691], ["B", 0.7388, 0.988, 0.6225], ["O", 0.8317, 0.756, 0.6672], ["La", 0.0056, 0.2412, 0.4194], ["O", 0.188, 0.7332, 0.6767], ["O", 0.8442, 0.1536, 0.3052], ["La", 0.6108, 0.6534, 0.7053], ["B", 0.8669, 0.8713, 0.8069], ["O", 0.1971, 0.7277, 0.4115], ["B", 0.8026, 0.0101, 0.3216], ["O", 0.7847, 0.3769, 0.6782], ["O", 0.3128, 0.3617, 0.6139], ["O", 0.1876, 0.8807, 0.2416], ["O", 0.3424, 0.689, 0.3484], ["B", 0.0561, 0.011, 0.4827], ["O", 0.7615, 0.2249, 0.7713], ["O", 0.5378, 0.4894, 0.7807], ["O", 0.4169, 0.0478, 0.2535], ["O", 0.0639, 0.5077, 0.6445], ["O", 0.6471, 0.0359, 0.7131], ["O", 0.8711, 0.0078, 0.6235], ["O", 0.8139, 0.6578, 0.5369], ["O", 0.6469, 0.8776, 0.6539], ["O", 0.3229, 0.4717, 0.7555], ["La", 0.9959, 0.7243, 0.3761], ["O", 0.4802, 0.1846, 0.8054], ["O", 0.9411, 0.9925, 0.4542], ["La", 0.6988, 0.6891, 0.3047], ["O", 0.9287, 0.76, 0.2957], ["B", 0.7087, 0.4993, 0.415], ["B", 0.49, 0.9812, 0.4617], ["B", 0.4095, 0.6696, 0.5859], ["La", 0.0256, 0.8648, 0.6042], ["O", 0.7456, 0.1014, 0.4189], ["O", 0.1231, 0.9747, 0.3612], ["B", 0.5753, 0.4211, 0.2458], ["O", 0.0758, 0.4565, 0.5151], ["O", 0.0882, 0.2711, 0.7593], ["O", 0.5869, 0.4182, 0.4345], ["O", 0.6105, 0.203, 0.3529], ["O", 0.3452, 0.5483, 0.5536], ["O", 0.6018, 0.4521, 0.5527], ["La", 0.0467, 0.9847, 0.2729], ["B", 0.6817, 0.0913, 0.7637], ["O", 0.5688, 0.1053, 0.8745], ["La", 0.1938, 0.0072, 0.7827], ["O", 0.3799, 0.9195, 0.4921], ["O", 0.0954, 0.7668, 0.7944], ["O", 0.6658, 0.9486, 0.3458], ["B", 0.1309, 0.3774, 0.5225], ["O", 0.599, 0.0943, 0.4865], ["O", 0.3073, 0.5822, 0.2459], ["B", 0.8851, 0.9323, 0.404], ["O", 0.1045, 0.1645, 0.6371], ["B", 0.1744, 0.2766, 0.6067], ["O", 0.0573, 0.2084, 0.2627], ["O", 0.5357, 0.2814, 0.2472], ["O", 0.2969, 0.1732, 0.266], ["O", 0.8237, 0.8011, 0.3942], ["O", 0.7665, 0.0902, 0.8857], ["B", 0.3699, 0.4911, 0.5981], ["O", 0.9905, 0.9623, 0.8207], ["B", 0.1122, 0.641, 0.6359], ["O", 0.7942, 0.5227, 0.6092], ["O", 0.1318, 0.6366, 0.2417], ["La", 0.2858, 0.3833, 0.2929], ["B", 0.2874, 0.6944, 0.3968], ["B", 0.8849, 0.66, 0.4906], ["O", 0.0592, 0.0039, 0.5353], ["La", 0.1963, 0.6943, 0.507], ["O", 0.896, 0.5403, 0.7791], ["B", 0.2596, 0.8763, 0.6749], ["B", 0.3889, 0.6155, 0.3791], ["B", 0.5952, 0.9016, 0.7005], ["O", 0.8241, 0.5708, 0.449], ["O", 0.9768, 0.5062, 0.3455], ["O", 0.1169, 0.5737, 0.7863], ["O", 0.5121, 0.9382, 0.4133], ["B", 0.4049, 0.4224, 0.7771], ["O", 0.4054, 0.1389, 0.4089], ["B", 0.9629, 0.2357, 0.279], ["O", 0.7022, 0.0635, 0.595], ["O", 0.0415, 0.9187, 0.7043], ["B", 0.463, 0.0836, 0.8384], ["O", 0.4542, 0.6091, 0.6271], ["O", 0.4032, 0.7784, 0.5801], ["La", 0.8749, 0.3264, 0.5882], ["O", 0.4731, 0.7249, 0.8493], ["O", 0.6362, 0.4643, 0.6824], ["B", 0.6566, 0.0678, 0.8565], ["O", 0.2684, 0.9447, 0.6287], ["O", 0.8264, 0.8196, 0.7545], ["B", 0.5075, 0.1737, 0.3805], ["O", 0.6307, 0.0037, 0.8065], ["O", 0.5667, 0.7444, 0.2404], ["O", 0.4328, 0.2201, 0.5389], ["O", 0.7551, 0.8128, 0.8414], ["O", 0.0178, 0.7459, 0.4868], ["La", 0.4738, 0.0329, 0.5773], ["La", 0.323, 0.7756, 0.7841], ["B", 0.217, 0.3337, 0.7661], ["O", 0.8419, 0.2336, 0.4944], ["O", 0.9861, 0.3726, 0.2757], ["B", 0.7345, 0.4513, 0.657], ["O", 0.1038, 0.3121, 0.5728], ["La", 0.9806, 0.3882, 0.7299], ["B", 0.5564, 0.3116, 0.5576], ["O", 0.9358, 0.224, 0.6582], ["O", 0.2024, 0.2114, 0.3833], ["O", 0.9031, 0.0328, 0.3674], ["O", 0.3431, 0.6326, 0.4307], ["O", 0.5105, 0.7928, 0.729], ["B", 0.2687, 0.6747, 0.2463], ["O", 0.171, 0.0561, 0.4513], ["La", 0.7678, 0.3751, 0.2976], ["B", 0.7328, 0.5432, 0.5664], ["B", 0.6395, 0.9958, 0.3902], ["O", 0.3564, 0.8158, 0.2485], ["O", 0.1187, 0.4066, 0.3535], ["O", 0.0868, 0.6891, 0.5897], ["O", 0.4927, 0.4705, 0.2534], ["O", 0.8144, 0.9297, 0.2827], ["La", 0.6691, 0.3737, 0.7687], ["O", 0.3483, 0.9603, 0.837], ["B", 0.4074, 0.1655, 0.2555], ["B", 0.9685, 0.133, 0.6415], ["O", 0.3034, 0.2861, 0.7866], ["O", 0.7407, 0.5209, 0.3617], ["H", 0.0776, 0.5396, 0.2374], ["H", 0.1301, 0.7815, 0.2394], ["H", 0.5734, 0.8306, 0.2477], ["H", 0.4672, 0.677, 0.2404], ["H", 0.7844, 0.8367, 0.8778], ["H", 0.5698, 0.7604, 0.8435], ["H", 0.8263, 0.0693, 0.8661], ["H", 0.4544, 0.6836, 0.8843]]}, "definitions": "The barrier for holes is the channel's valence edge less the insulator's, and that for electrons is the insulator's conduction edge less the channel's. By our own rule, the glass's valence edge passes over one filled level for every 20 anions, which in oxides usually puts it 0.2 to 0.7 eV under the highest, and with nitrogen can put it further. Its conduction edge passes over up to as many empty levels that are spread over fewer than ten atoms.", "run_times": ["r²SCAN and HSE06 on the channel in our DFT code, 2 runs (3 to 12 atoms): 24 to 45 s each on 16 vCPUs (AMD EPYC, Intel Xeon).", "melt, quench and vibrations of the glass with PET-MAD, 6 runs (115 atoms): 2,564 to 2,788 s each on 4 vCPUs (AMD EPYC).", "r²SCAN relaxation of the glass in our DFT code, 6 runs (115 atoms): 233 to 749 s each on 16 vCPUs (AMD EPYC).", "levels of the glass in our DFT code, once with HSE06 and twice with dielectric-dependent PBE0, 6 runs (115 atoms): 263 to 948 s each on 16 vCPUs (AMD EPYC, Intel Xeon).", "melt and quench of the film with PET-MAD, 16 runs (147 atoms): 2,411 to 3,089 s each on 4 vCPUs (AMD EPYC).", "relaxation of the sheet on the film with PET-MAD and D3, 16 runs (183 atoms): 415 to 739 s each on 4 vCPUs (AMD EPYC).", "r²SCAN+rVV10 relaxation of the stack in our DFT code, 16 runs (183 atoms): 76 to 324 s each on 16 vCPUs (AMD EPYC, Intel Xeon)."]}